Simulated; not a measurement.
{"formula": "Sr2ScWO6", "space_group": "R-3", "property": "altermagnetism and spin splitting", "method": {"name": "r²SCAN+U (U = 3 eV on W)", "program": "dft", "known_error": "Its classing of a given order agreed with a second analysis for all 137 antiferromagnets in our tests, so it is as sure as the calculated order and structure."}, "notes": ["These values belong to the calculated collinear order, which may well not be the real one, and another order would have others.", "The values leave out spin–orbit coupling.", "The remaining notes are on the crystal's structure and ground state.", "The gap in r²SCAN+U may be too narrow, but a U on Mo or W can also open a gap in a crystal that is really a metal.", "The magnetic orders were compared without spin–orbit coupling, which is strong on W, and can change which is lowest.", "r²SCAN+U can choose the wrong magnetic order, or give one to a crystal that really has none.", "A U can give moments to a compound with one d electron that really has none, as it does the metal SrVO₃, and VO₂, whose ions really pair.", "With a U, an order of the d orbitals can distort a crystal far more than it really does."], "caution": "The crystal's structure or ground state is in some doubt; see the notes after the results.", "structure": {"cell": {"a": 5.735, "c": 13.625}, "sites": [["Sr", "6c", 0, 0, 0.251], ["Sc", "3a", 0, 0, 0], ["W", "3b", 0, 0, 0.5], ["O", "18f", 0.0079, 0.4502, 0.2467]], "relaxed_in": "r²SCAN+U (U = 3 eV on W)", "starting_structure": "a calculated one, made by putting other elements into a structure from the Materials Project or the Crystallography Open Database and relaxing it with the learned potential PET-OMat"}, "values": {"is_altermagnet": false, "largest_spin_moment_within_a_sphere_μB": 0.43}, "ground_state": {"method": "r²SCAN+U", "program": "dft", "energy_above_hull_meV_per_atom": 0, "magnetic_order": "antiferromagnetic"}, "notes_on_the_results": {"notes": ["In the calculated order, spins are opposed in 1/3 of the W–W pairs at 5.62 Å and in 2/3 at 5.73 Å. The real crystal's pattern can be another.", "It isn't an altermagnet, since a translation takes one spin's atoms to the other's, which makes the two spins' bands the same at every k-point. None of the orders that were searched is one.", "The remaining notes are on the crystal's structure and ground state.", "The crystal's relaxation began in space group I4/m with 10 atoms in the primitive cell, and didn't keep that symmetry.", "The lowest calculated mixture of competing phases rests on the fitted energy of W, with which that metal's compounds are usually off by 0.1 eV for each of its atoms, and seldom by over 0.3. Alloys and other metal-rich compounds of W are left out in r²SCAN+U, and one of them might lower the mixture."]}}